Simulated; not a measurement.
{"formula": "Sc3MnGa2", "space_group": "Cmmm", "property": "optical response and colour of a metal", "method": {"name": "r²SCAN", "program": "dft", "known_error": "In our tests on 21 metals, its reflectance near 633 nm missed the measured one by 4 percentage points in the median, but by 19 to 28 in copper, TiN and AuAl₂, and in an earlier test by 38 in VN."}, "notes": ["The spectrum is that of independent particles, without local fields or spin–orbit coupling. The free electrons' damping isn't calculated, but taken as 0.1 eV. The transitions between bands are smeared by 0.1 eV, and their lifetimes, which would smooth peaks and dips, are left out.", "A reflectance is a flat surface's at normal incidence, and the colour is that of its mirror reflection in daylight. They and ε are means over polarisations. The film is free-standing and has that mean ε, and the sunlight is AM1.5G. The sphere is far smaller than the wavelength, and a value for a range is a mean over photon energy.", "These are the figures of the magnetic order that is given, and can change much with that order. The plasma energy and colour can be far off if the moments are false.", "The lowest plasmon is taken as the first energy at which ε₁ rises through zero with an ε₂ under 2, or under 5 if that zero is sharp. The strongest peak of energy loss can lie far higher. Over 8 eV ε₁ often grazes zero, so the plasmon can be many eV wide, and another zero could have counted. Its energy hasn't been tested against measurement.", "The remaining notes are on the crystal's structure and ground state.", "r²SCAN can give a metal moments that are too large, or that the real one lacks, and can choose the wrong order."], "values": {"unscreened_plasma_energy_of_free_electrons_eV": 4.12, "least_unscreened_plasma_energy_over_polarisations_eV": 3.93, "polarisation_of_plasmon_and_onset": "none, as they are those of the mean ε", "lowest_plasmon_eV": 14.08, "interband_onset_eV": null, "reflectance_percent": {"450 nm": 47, "550 nm": 50, "633 nm": 49, "650 nm": 49}, "permittivity_at_633_nm": {"ε1": 3.3, "ε2": 18}, "interband_ε2": {"0.5 eV": 24, "0.75 eV": 17, "1 eV": 18, "1.25 eV": 18, "1.5 eV": 19, "2 eV": 18, "3 eV": 14, "5 eV": 8.7}, "colour_CIELAB": {"L*": 76, "a*": 0, "b*": 2, "C*": 2}, "sunlight_absorbed_by_an_opaque_piece_percent": 48, "daylight_through_a_10_nm_film_percent": 26, "width_of_hyperbolic_range_eV": 0.0, "absorption_of_a_small_sphere_in_water_um2_per_um3": {"400 to 700 nm": 15, "700 to 1350 nm": 6.7}, "mean_interband_ε2_from_800_to_2500_nm": 19}, "structure": {"cell": {"a": 4.703, "b": 14.221, "c": 3.395}, "sites": [["Sc", "2a", 0, 0, 0], ["Sc", "4i", 0, 0.3293, 0], ["Mn", "2c", 0.5, 0, 0.5], ["Ga", "4j", 0, 0.1585, 0.5]], "relaxed_in": "r²SCAN", "starting_structure": "a calculated one from the Alexandria database"}, "ground_state": {"method": "r²SCAN", "program": "dft", "energy_above_hull_meV_per_atom": 66, "magnetic_order": "ferromagnetic"}, "notes_on_the_results": {"notes": ["The free electrons' plasma energy is 4.12 eV (4.1 along a, 3.9 along b and 4.3 along c). The mean ε₁ first rises through zero at 1.01 eV, but with an ε₂ of 20 that is too damped to count as a plasmon. The lowest zero that is sharp, or has little loss, is the plasmon at 14.08 eV.", "The mean ε₂ of the transitions between bands is already over 1 at 0.3 eV, the lowest energy that is looked at, so no onset is given. A clear window, in which it stays under 1 just above the plasmon, is looked for only where the plasmon lies under 5 eV.", "At 633 nm, depending on the polarisation, it reflects 47% along a, 50% along b and 51% along c, a contrast of 4 points.", "The absorption of a small sphere of it in water has no strong, clear peak between 0.5 and 5 eV, but rises to 58 μm² per μm³ by 5 eV. The sphere's plasmon needs ε₁ near −3.5 and a small ε₂.", "From 3.70 eV to 4.34 eV, ε₁ is negative for one polarisation and positive for another, and that is the widest of several such stretches. But to count as hyperbolic it has to be larger in size than ε₂ in both, and no such range is 0.05 eV wide. Within that stretch it comes nearest at 3.84 eV, where ε is −1.7 + 10i along a, −0.26 + 11i along b and 0.40 + 9.8i along c."]}, "run_times": {"this_property": ["r²SCAN single point with independent-particle optics (6 atoms, 768 k-points, 94 bands, k·p interpolation between the k-points, spin-polarised): 3.8 min on 4 vCPUs (Intel Xeon)."]}}